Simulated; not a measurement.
{"formula": "RbCrMo2O8", "space_group": "P-3m1", "property": "effective masses", "method": {"name": "r²SCAN+U without spin–orbit coupling or phonons, as the bare bands' conductivity masses, averaged over each edge's carriers at 300 K", "program": "The DFT code and BoltzTraP2 26.3.1"}, "notes": ["A carrier's mass is the harmonic mean over directions.", "The distance to the next band is the least at one k-point, among the states within 0.1 eV of the edge.", "The masses are averaged over magnetic domains.", "The moments are held in their order, which a real crystal may have lost at 300 K. Another order, even of nearly the same energy, can halve or double a heavy mass.", "Values are capped at 50 mₑ. A heavier mass is only rough, and the interpolation's noise can make it far too light.", "These masses can depend strongly on the U, and with the same U two codes differed by a quarter in one of our tests. Real carriers in such a crystal may hop as small polarons, which are left out.", "The remaining notes are on the crystal's structure and ground state.", "In our tests on oxides, the gap in r²SCAN with a U missed measured ones by 0.5 eV on average, and was about as often too wide as too narrow.", "r²SCAN+U can choose the wrong magnetic order, or give one to a crystal that really has none."], "caution": "Some of these results are doubtful; see the notes after them.", "values": {"electron_mass_mₑ": 2.3, "electron_masses_by_direction_mₑ": {"in the ab plane": 1.6, "along c": 28}, "electron_density_of_states_mass_mₑ": 3.3, "effective_density_of_conduction_states_at_300_K_per_cm3": 1.5e+20, "distance_to_the_next_conduction_band_of_its_spin_eV": 0.01, "hole_mass_mₑ": 4.9, "hole_masses_by_direction_mₑ": {"in the ab plane": 3.3, "along c": "over 50"}, "hole_density_of_states_mass_mₑ": 10, "effective_density_of_valence_states_at_300_K_per_cm3": 8e+20, "distance_to_the_next_valence_band_of_its_spin_eV": 0.05}, "structure": {"cell": {"a": 5.664, "c": 7.447}, "sites": [["Rb", "1a", 0, 0, 0], ["Cr", "1b", 0, 0, 0.5], ["Mo", "2d", "1/3", "2/3", 0.2709], ["O", "2d", "1/3", "2/3", 0.0395], ["O", "6i", 0.161, 0.839, 0.3447]], "relaxed_in": "r²SCAN+U (U = 1 eV on Cr and 2.7 eV on Mo)", "starting_structure": "a calculated one from the Open Quantum Materials Database"}, "ground_state": {"method": "r²SCAN+U", "program": "dft", "energy_above_hull_meV_per_atom": 0, "magnetic_order": "antiferromagnetic"}, "notes_on_the_results": {"notes": ["Holes: 3.31 mₑ in the ab plane and over 550 along c, with a harmonic mean of 4.94. Their density-of-states mass, with all bands and valleys, is 10.0 mₑ. At the edge's own wavevector, the next band of its spin lies 0.15 eV lower. Among the states within 0.1 eV of the edge, that vertical distance falls to about 0.05 eV.", "The magnetic cell is twice as large as the crystal's primitive cell. That folds the bands, so the next band can be the same one, brought from another wavevector."], "on_the_method": {"known_error": "We have no test on magnets or on bands as narrow as its holes', whose masses depend strongly on the functional and the U, and whose real carriers often hop as small polarons."}}, "run_times": {"this_property": ["r²SCAN+U single point with band energies, 6 runs (24 atoms, 144 k-points, spin-polarised): from 35 s (bands at 1 k-point) to 3.3 min (bands at 320 k-points) on 16 vCPUs, summing to 12 min.", "BoltzTraP2, band interpolation and Boltzmann transport (24 atoms, 14 bands, 555 irreducible k-points): 7 s on 4 vCPUs (AMD EPYC).", "Together these used 3.1 vCPU-hours."]}}